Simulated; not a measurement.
{"series": "Scattering at Al(111), under a thin layer or a sheet", "what_changes": "the layer", "about": "These values are gathered from the members' own records, and the series may have further members that aren't given here. A pair of members is compared in the methods that have both. The methods disagree on it if two put it in opposite orders, each by more than any stated margin, and it's otherwise too close to tell if one is within that margin. Signs are counted likewise. A percentage is null where the mean size is within the margin. Agreement between methods doesn't show that they're right.", "quantities": [{"quantity": "drift_lost", "methods_and_checks": ["Plane-wave PAW DFT in the DFT code gave the probabilities with which the face reflects each Bloch state at the Fermi level of a half-infinite crystal into each other one. Boltzmann's equation then gave what that costs a current along the face, with the crystal's own band velocities and one mean free path for all states. Nothing is fitted. Structures were relaxed in r²SCAN (with rVV10 under a sheet), in cells about 1 nm wide, but for steps and ordered layers. A learned potential first relaxed any defects and roughness, and annealed or melted any cover that was laid at random, which may have ordered. All methods share those structures. Faces and their endings were chosen by their geometry, and not by their energies. drift_lost is 0 for a face that keeps every electron's velocity along it, and 1 for a diffuse one, and it passes 1 where electrons are turned back. One minus it is the specularity that gives a thick film the same resistivity under Fuchs' boundary condition on this crystal's own Fermi surface. That isn't the one that the free-electron formula would fit, nor the share that keeps its wavevector. The added resistivity times the thickness is for one such face on a film that is much thicker than the mean free path, and doesn't depend on that path. Both are means over the current's directions in the face, unless one is named. A point defect's cross-section is the rise in drift_lost over the flat bare face's, times the area for each defect. The atoms are frozen. Left out are roughness on scales beyond the cell, any conduction by surface states or by a covering layer itself, collisions while an electron lingers at the face, and a thin film's own quantised bands. This method missed its lab check. The main method differed from 14 measured rises in resistivity of thin single-crystal films, of 6 elemental metals, by a factor of 1.8 on average (all too low), with a guessed roughness or cover and the other face diffuse. In the one magnet it was over fourfold too low. It differed from 12 measured effects of covering or roughening a face by a factor of 2.0 on average, and on differences between one metal's covers did hardly better than predicting none. Nearly all of those measurements are from one laboratory. No compound has a firm check. Earlier calculations of scattering at faces missed too. For adsorbates in eight small cells, a cutoff of 570 eV, a thicker slab and a denser self-consistent mesh each moved drift_lost by at most 1.5%, four times the summed k-points by at most 3% (but one bare face's by 7%), and a deeper and finer relaxation by at most 6%. Cells 1.5 times as wide moved it by at most 3% for four rough faces and by +13% for an oxidised one, and raised four lone adsorbates' cross-sections by 0 to 23%. A smearing of 0.2 eV can itself change a face's reflections. Quantum wave packets, in tight-binding models fitted to DFT, were run on wide unrelaxed films 4 to 10 nm thick, with a lifetime of 15 fs. Their rise over the bulk's resistivity was the following multiple of this model's for the same finite film: 1.07 to 1.4 for rough Cu(111) and Cu(100), 1.4 to 1.6 for rough Rh(111), 1.6 to 2.4 for rough Mo(100), 0.8 to 0.9 for flat Cu(111), 1.2 to 1.3 for flat Rh(111), and 1.6 to 1.9 for flat Mo(100). On flat Cu(100) they gave a rise of 2 to 4%, where this model gives under 0.5%."], "members": [{"member": "flat and bare", "r²SCAN": 0.476, "PBEsol": 0.49, "LAK": 0.478}, {"member": "a sheet of graphene", "note": "To fit this cell, the sheet's lattice was turned by 10.9° from the face's shortest vector, and strained by +0.2%. A real sheet may have another angle and a longer moiré, and scatter otherwise.", "r²SCAN": 0.477, "PBEsol": 0.49, "LAK": 0.478}, {"member": "a sheet of hexagonal BN", "note": "To fit this cell, the sheet's lattice was turned by 10.9° from the face's shortest vector, and strained by -1.5%. A real sheet may have another angle and a longer moiré, and scatter otherwise.", "r²SCAN": 0.477, "PBEsol": 0.489, "LAK": 0.478}, {"member": "a thin quenched layer of Al2O3", "note": "Its two samples' drift_lost differs by 0.06.", "r²SCAN": 0.822, "PBEsol": 0.808, "LAK": 0.831}, {"member": "a thin quenched layer of Co"}, {"member": "a thin quenched layer of Ru", "note": "So thin a metal can crystallise as it cools, and its scattering then hangs on how its count of atoms fits the cell. Here one sample formed planes, of 14+16+2 atoms. Its two samples' drift_lost differs by 0.07.", "r²SCAN": 0.914, "PBEsol": 0.924, "LAK": 0.912}, {"member": "a thin quenched layer of Si3N4", "r²SCAN": 0.909, "PBEsol": 0.917, "LAK": 0.908}, {"member": "a thin quenched layer of SiC", "r²SCAN": 0.951, "PBEsol": 0.963, "LAK": 0.946}, {"member": "a thin quenched layer of SiO2", "r²SCAN": 0.888, "PBEsol": 0.896, "LAK": 0.888}, {"member": "a thin quenched layer of SiO2 with about 4 more O atoms on each nm²", "note": "Its two samples' drift_lost differs by 0.05.", "r²SCAN": 0.88, "PBEsol": 0.884, "LAK": 0.879}, {"member": "a thin quenched layer of SiOCH", "note": "Its two samples' drift_lost differs by 0.10.", "r²SCAN": 0.867, "PBEsol": 0.867, "LAK": 0.872}, {"member": "a thin quenched layer of Ta", "note": "So thin a metal can crystallise as it cools, and its scattering then hangs on how its count of atoms fits the cell.", "r²SCAN": 0.951, "PBEsol": 0.963, "LAK": 0.947}, {"member": "a thin quenched layer of TaN", "note": "Its two samples' drift_lost differs by 0.08.", "r²SCAN": 0.947, "PBEsol": 0.959, "LAK": 0.942}, {"member": "a thin quenched layer of TiN", "note": "So thin a layer of TiN can crystallise as it cools, and its scattering then hangs on how its count of atoms fits the cell.", "r²SCAN": 0.942, "PBEsol": 0.953, "LAK": 0.938}]}]}